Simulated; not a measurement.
{"formula": "Ba2LaAg5S6", "space_group": "C2/m", "property": "self-trapping of a carrier as a small polaron", "of": {"carrier": "hole"}, "method": {"name": "r²SCAN supercell at one k-point, searched from several distortions in PBEsol, with the carrier's self-interaction avoided by taking its energy from an orbital of the distorted, neutral cell and its forces from a run with a twentieth of it", "program": "VASP 6.6.1, with our DFT code for the permittivities", "known_error": "In 34 cases in oxides and halides, of which only three were free holes, it agreed with measurement on whether a carrier traps itself."}, "notes": ["Only a few of the crystal's bonds and sites were distorted, so a trap elsewhere isn't ruled out.", "The remaining notes are on the crystal's structure and ground state.", "r²SCAN puts Cu's and Ag's filled d levels too high, so such a compound's gap is typically 0.6 to 1.1 eV too narrow, and can close."], "values": {"trapping_energy_eV": 0.0}, "structure": {"cell": {"a": 14.033, "b": 4.266, "c": 11.261, "beta": 94.75}, "sites": [["Ag", "2a", 0, 0, 0], ["Ag", "4i", 0.0195, 0, 0.2533], ["Ag", "4i", 0.3563, 0, 0.0358], ["Ba", "4i", 0.251, 0, 0.709], ["La", "2d", 0, 0.5, 0.5], ["S", "4i", 0.1322, 0, 0.4477], ["S", "4i", 0.1581, 0, 0.0996], ["S", "4i", 0.414, 0, 0.2574]], "relaxed_in": "r²SCAN", "starting_structure": "a measured one from the Crystallography Open Database"}, "ground_state": {"method": "r²SCAN", "program": "our DFT code", "energy_above_hull_meV_per_atom": 0, "magnetic_order": "none"}, "notes_on_the_results": {"notes": ["The supercell has 56 atoms, and its images lie 9.5 Å apart. In that cell, at one mean-value k-point, away from Γ, VASP relaxed seven starting distortions with PBEsol, in which none bound the hole, and then the likeliest of them with r²SCAN. In r²SCAN, at that k-point, the undistorted cell's highest filled orbital is 49% on Ag and 48% on S, counting only what lies within spheres about the atoms.", "No self-trapped hole was found. From the likeliest starting structure it spread too far to count as localised in both functionals, even when the forces that it exerts on the atoms were artificially increased. So the trapping energy is given as 0. A large polaron, wider than the cell, isn't ruled out.", "A starting distortion around a single atom was calculated for Ag and S, and for no other element. A lower state may have been missed, since the starting structures covered two of the three sites of Ag and two of the three sites of S."]}, "run_times": {"this_property": ["Our DFT code, r²SCAN single point (14 atoms, 36 k-points): 9 s on 4 vCPUs (AMD EPYC 9R45).", "Our DFT code, r²SCAN DFPT Γ-point phonons, permittivity and Born charges with their ground state (14 atoms, 60 k-points, further k-points of its own for the field's response): 69 s on 16 vCPUs (AMD EPYC).", "pydefect, finite-size charge corrections: 3 s on 4 vCPUs (AMD EPYC)."]}}